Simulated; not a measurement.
{"material": "amorphous SiO₂/largely crystalline HfO₂ with an oxide layer of Ti, at 10.9×10¹⁴ cations/cm²", "family": "thinner and thicker dipole layers between amorphous silica and largely crystalline hafnia", "design": {"dopant": "Ti", "codopant": null, "share": 50, "cations": 12}, "added_cations_1e14_per_cm2": {"Ti": 10.88}, "method": "Learned potentials made this structure. NEP89 quenched the two films, and PET-MAD relaxed them, and then, with every mass set to 25 u, melted the middle of the stack at 5000 K, held it at 3200 K for 4.5 ps, cooled it to 1400 K in 9 ps and then to 100 K, and relaxed it. r²SCAN at 500 eV (PAW, Γ point, dipole correction) then relaxed it for up to 12 steps, towards 0.12 eV/Å. Atoms tagged 0 stayed where the potentials put them, and those tagged 2 moved as one body. The undoped stacks' and crystalline oxides' values were calculated beforehand in the DFT code, with the same PAW files. A threshold shift is the vacuum step of a blank, which is the same stack with a layer of HfO₂, less this stack's. The blank's layer has as many cations as this one. What HSE06 adds to the blank is taken from a blank with eight. No cell was tested for whether bonds still join the silica to the hafnia.", "check_against_measurements": "At this dose the method failed its check. With La, Al and Y, mean shifts from the blank were 0.37 V off, where predicting no shift gives 0.29, though the three came out in the measured order. From the stack with no layer, which wasn't the check's zero, they were 0.20 V off. The measured values were interpolated or scaled from other doses, and the other elements and quantities are unchecked at this one. Measured with Ti alone, in other stacks: about +0.25 V for 1 nm of its oxide (Maeng et al., Applied Physics Letters 96, 082905, 2010).", "limits": "There is no silicon channel, gate metal or fixed charge, and the layer was put at the interface by hand. The potentials have no explicit long-range electrostatics. PET-MAD's energies favour large dipoles more than r²SCAN's do, so it probably exaggerates differences between layers. The slab's free faces can set its gap. The melt's height is fixed by an assumed volume for each oxide, which the added thickness mostly repeats.", "note": "This is one small glass. Its step scatters from glass to glass by 0.6 to 1.2 V, depending on the layer, so only the mean of many is a prediction. A state's shares are as the DFT code divides it among the atoms, and another division would give other shares.", "zero_of_the_shifts": "The blank only adds HfO₂ to HfO₂, which should shift nothing, yet its vacuum step lies 0.41 ± 0.05 V from that of the stack with no layer, for an unknown cause. So the zero of these shifts is unsure by about that much, and those from the blank were mostly more negative than the measured ones. This layer's mean shift is negative from the blank and positive from the stack with no layer, so the calculation doesn't show which way it moves a threshold.", "threshold_shift_of_all_cells_V": {"mean": -0.198, "standard_error": 0.073, "cells": 126, "mean_from_the_stack_with_no_layer": 0.211}, "r2SCAN": {"vacuum_step_hafnia_less_silica_eV": -1.958, "slab_gap_eV": 3.2, "highest_filled_state_shares": {"O": 0.94, "Si": 0.0, "Hf": 0.04, "Ti": 0.02}, "lowest_empty_state_shares": {"O": 0.19, "Si": 0.0, "Hf": 0.02, "Ti": 0.78}, "threshold_shift_V": 1.864, "largest_force_left_eV_per_angstrom": 0.092, "dopants": {"Ti": {"effective_coordination_number": 4.62, "oxygen_bond_angstrom": 1.888, "share_of_its_oxygens_on_Si": 0.16, "share_of_its_oxygens_on_Hf": 0.55}}, "Si_O_Si_bridges": 45, "oxygens_on_one_Si": 6, "O_O_bonds": 0}, "HSE06_on_that_structure": {"vacuum_step_hafnia_less_silica_eV": -2.063, "slab_gap_eV": 4.405}, "structure_from_the_learned_potentials": {"cell_angstrom": [10.5, 10.5, 30.0], "elements": "O O O O Si O O Si O O O Si O O Si O O Si O O O O O O O O O O Si O Si O Si O O Si O Si O O O O Si O Si O O Si O O Si Si Si O O Si O O O O O Si Si O Si Si O Si Si Si O O O O O O O O O O O Hf Hf O Hf Hf O O O O O O O O O O O O O Hf O Hf O Hf O O O Hf O O O O Hf O O O O O Hf O Hf O Hf Hf Hf Hf Hf Hf Hf Hf O O O Hf Hf O O Hf O O O Hf O Hf Ti O Ti O Ti O O O O O O Ti O O Ti Ti O O O Ti O O O O Ti O O O O Ti Ti O Ti O O Ti", "tags": "101111010100111100110011010010011000100010010101010101110000000101001001112111112221212111222121222222121211122211112212112111112122122222221112111111111111111111111111111111111111", "positions_angstrom": [[1.15, 2.288, 9.406], [8.316, 8.392, 5.339], [5.328, 3.556, 11.475], [1.829, 7.792, 11.188], [1.526, 3.425, 10.512], [8.671, 4.964, 12.099], [6.318, 6.711, 5.16], [4.324, 2.265, 11.435], [1.421, 1.264, 5.414], [4.038, 1.814, 12.967], [6.534, 1.057, 5.839], [5.37, 5.598, 5.852], [7.481, 10.11, 12.114], [4.462, 4.906, 9.256], [7.356, 8.985, 10.991], [0.452, 3.4, 11.745], [9.181, 1.003, 5.481], [1.27, 0.757, 8.711], [1.504, 0.272, 14.725], [8.533, 2.409, 12.058], [0.269, 9.429, 5.615], [5.67, 9.144, 5.647], [7.68, 7.587, 11.775], [3.117, 7.123, 9.256], [2.613, 5.385, 7.455], [6.473, 5.671, 10.74], [7.86, 4.992, 8.017], [8.038, 2.604, 7.197], [5.017, 5.002, 10.773], [3.978, 0.631, 5.615], [2.709, 4.539, 6.071], [8.999, 6.223, 9.904], [2.536, 6.428, 10.639], [3.137, 3.019, 6.368], [5.168, 0.045, 7.913], [8.206, 8.943, 8.239], [4.909, 1.167, 10.392], [0.126, 0.5, 5.998], [1.202, 4.577, 5.479], [2.591, 0.856, 7.784], [2.969, 2.953, 10.961], [9.595, 8.329, 7.661], [6.825, 8.054, 5.922], [8.2, 10.1, 14.614], [2.78, 1.459, 6.284], [5.975, 9.233, 10.17], [8.992, 4.563, 5.677], [7.958, 6.119, 11.162], [10.44, 6.802, 5.687], [2.531, 10.082, 12.213], [10.389, 5.257, 6.16], [2.242, 9.364, 10.811], [3.793, 6.082, 8.296], [1.12, 10.122, 9.852], [9.295, 3.66, 9.818], [6.923, 10.285, 13.614], [3.939, 5.173, 5.183], [8.042, 10.459, 7.674], [7.034, 8.044, 7.551], [0.086, 0.824, 7.61], [4.993, 6.322, 7.253], [9.786, 8.22, 6.045], [7.77, 4.099, 6.667], [8.447, 9.049, 9.814], [9.235, 4.966, 8.886], [4.901, 10.278, 9.52], [6.305, 4.276, 6.009], [5.329, 0.082, 6.29], [9.382, 3.61, 11.441], [7.97, 1.132, 6.562], [10.423, 5.112, 7.794], [3.51, 9.551, 9.814], [1.857, 10.46, 21.047], [3.854, 1.335, 15.302], [5.72, 7.054, 24.785], [4.954, 1.316, 18.933], [4.838, 3.492, 20.984], [6.926, 10.225, 20.464], [10.045, 1.822, 18.997], [1.389, 9.613, 18.841], [8.482, 1.802, 23.023], [1.762, 8.799, 24.412], [4.349, 0.051, 23.312], [2.991, 0.311, 17.51], [9.596, 3.552, 23.312], [8.45, 6.914, 19.735], [5.761, 5.297, 22.829], [1.794, 7.172, 20.174], [1.993, 7.691, 17.159], [4.48, 7.025, 21.243], [8.162, 7.048, 24.838], [2.91, 0.05, 24.836], [3.233, 5.301, 23.024], [9.915, 3.472, 21.166], [0.469, 7.052, 24.784], [8.417, 3.308, 17.464], [5.72, 3.55, 24.787], [0.512, 8.798, 22.827], [2.91, 3.55, 24.84], [1.762, 5.3, 24.412], [8.161, 0.05, 24.836], [7.014, 8.799, 24.413], [7.582, 2.104, 20.046], [1.762, 1.798, 24.412], [4.505, 0.004, 21.186], [0.51, 5.301, 22.825], [9.86, 0.188, 21.122], [5.616, 8.657, 20.667], [7.388, 4.976, 19.787], [3.233, 1.802, 23.023], [8.484, 8.8, 23.023], [8.482, 5.301, 23.022], [3.168, 7.049, 18.55], [1.955, 3.792, 20.822], [10.314, 10.311, 16.532], [4.709, 7.423, 16.952], [8.161, 3.552, 24.839], [5.76, 1.792, 22.83], [5.711, 5.465, 20.756], [0.51, 1.791, 22.828], [5.768, 1.574, 20.697], [9.299, 8.8, 19.425], [7.013, 1.798, 24.414], [8.798, 3.6, 19.439], [8.562, 0.239, 19.474], [0.83, 5.444, 20.65], [0.88, 1.844, 20.749], [1.716, 9.58, 16.579], [4.347, 3.551, 23.316], [0.564, 8.891, 20.587], [2.91, 7.05, 24.837], [5.761, 8.798, 22.829], [4.401, 5.382, 19.207], [9.599, 0.051, 23.31], [7.013, 5.3, 24.414], [3.233, 8.8, 23.022], [0.47, 3.552, 24.781], [4.348, 7.052, 23.313], [5.72, 0.051, 24.785], [0.469, 0.05, 24.784], [6.504, 7.679, 18.971], [9.639, 1.753, 16.722], [8.485, 6.702, 17.658], [9.599, 7.051, 23.31], [3.0, 10.496, 19.469], [6.258, 5.144, 17.042], [8.671, 9.297, 16.118], [9.911, 5.344, 19.281], [5.108, 8.912, 15.748], [5.473, 10.298, 16.724], [2.069, 4.994, 18.511], [9.797, 7.921, 15.626], [8.189, 0.26, 17.495], [0.898, 2.636, 16.568], [6.348, 3.904, 14.234], [7.191, 3.989, 16.116], [3.998, 8.794, 19.318], [3.32, 9.155, 15.173], [3.002, 0.134, 13.948], [7.623, 2.721, 13.606], [1.638, 5.089, 10.264], [3.462, 3.119, 17.618], [7.009, 8.222, 16.068], [4.576, 1.392, 17.126], [5.655, 9.376, 13.979], [0.735, 5.296, 16.178], [7.06, 7.111, 21.205], [8.431, 5.227, 15.388], [6.513, 6.943, 17.306], [3.275, 3.948, 15.119], [8.627, 2.462, 15.074], [3.837, 5.902, 11.513], [9.93, 7.048, 21.213], [9.653, 6.203, 16.245], [2.014, 4.024, 16.566], [6.48, 1.348, 13.709], [3.269, 3.756, 19.315], [2.567, 1.85, 19.638], [5.731, 2.634, 16.253], [4.611, 2.856, 14.613]]}, "structure_after_r2SCAN": {"cell_angstrom": [10.5, 10.5, 30.0], "elements": "O O O O Si O O Si O O O Si O O Si O O Si O O O O O O O O O O Si O Si O Si O O Si O Si O O O O Si O Si O O Si O O Si Si Si O O Si O O O O O Si Si O Si Si O Si Si Si O O O O O O O O O O O Hf Hf O Hf Hf O O O O O O O O O O O O O Hf O Hf O Hf O O O Hf O O O O Hf O O O O O Hf O Hf O Hf Hf Hf Hf Hf Hf Hf Hf O O O Hf Hf O O Hf O O O Hf O Hf Ti O Ti O Ti O O O O O O Ti O O Ti Ti O O O Ti O O O O Ti O O O O Ti Ti O Ti O O Ti", "tags": "101111010100111100110011010010011000100010010101010101110000000101001001112111112221212111222121222222121211122211112212112111112122122222221112111111111111111111111111111111111111", "positions_angstrom": [[1.155, 2.297, 9.413], [8.316, 8.392, 5.339], [5.337, 3.587, 11.463], [1.871, 7.816, 11.21], [1.538, 3.434, 10.525], [8.709, 5.028, 12.095], [6.318, 6.711, 5.16], [4.342, 2.292, 11.462], [1.421, 1.264, 5.414], [4.087, 1.873, 13.017], [6.534, 1.057, 5.839], [5.37, 5.598, 5.852], [7.526, 10.113, 12.134], [4.466, 4.911, 9.256], [7.38, 9.006, 10.993], [0.459, 3.424, 11.757], [9.181, 1.003, 5.481], [1.27, 0.757, 8.711], [1.441, 0.29, 14.734], [8.548, 2.463, 12.141], [0.269, 9.429, 5.615], [5.67, 9.144, 5.647], [7.692, 7.607, 11.771], [3.127, 7.132, 9.253], [2.613, 5.385, 7.455], [6.507, 5.689, 10.708], [7.86, 4.992, 8.017], [8.038, 2.604, 7.197], [5.049, 5.029, 10.758], [3.978, 0.631, 5.615], [2.709, 4.539, 6.071], [9.015, 6.247, 9.878], [2.567, 6.452, 10.648], [3.137, 3.019, 6.368], [5.168, 0.045, 7.913], [8.206, 8.943, 8.239], [4.92, 1.189, 10.417], [0.126, 0.5, 5.998], [1.202, 4.577, 5.479], [2.591, 0.856, 7.784], [2.959, 2.929, 11.008], [9.595, 8.329, 7.661], [6.825, 8.054, 5.922], [8.294, 10.06, 14.639], [2.78, 1.459, 6.284], [6.002, 9.273, 10.181], [8.992, 4.563, 5.677], [7.986, 6.151, 11.139], [10.44, 6.802, 5.687], [2.549, 10.122, 12.234], [10.389, 5.257, 6.16], [2.262, 9.39, 10.832], [3.793, 6.082, 8.296], [1.137, 10.132, 9.866], [9.282, 3.678, 9.849], [7.004, 10.214, 13.654], [3.939, 5.173, 5.183], [8.042, 10.459, 7.674], [7.034, 8.044, 7.551], [0.086, 0.824, 7.61], [4.993, 6.322, 7.253], [9.786, 8.22, 6.045], [7.77, 4.099, 6.667], [8.463, 9.064, 9.812], [9.235, 4.966, 8.886], [4.916, 10.304, 9.53], [6.305, 4.276, 6.009], [5.329, 0.082, 6.29], [9.386, 3.649, 11.474], [7.97, 1.132, 6.562], [10.423, 5.112, 7.794], [3.536, 9.563, 9.845], [1.802, 10.463, 21.12], [3.777, 1.421, 15.367], [5.655, 7.052, 24.869], [4.885, 1.312, 19.015], [4.774, 3.495, 21.062], [6.864, 10.233, 20.54], [9.992, 1.84, 19.081], [1.35, 9.613, 18.912], [8.418, 1.801, 23.106], [1.698, 8.798, 24.495], [4.284, 0.049, 23.396], [2.962, 0.313, 17.578], [9.531, 3.551, 23.396], [8.399, 6.909, 19.823], [5.696, 5.296, 22.913], [1.735, 7.17, 20.23], [2.029, 7.718, 17.214], [4.421, 7.033, 21.32], [8.097, 7.047, 24.921], [2.845, 0.048, 24.92], [3.169, 5.299, 23.108], [9.858, 3.478, 21.25], [0.404, 7.051, 24.867], [8.367, 3.331, 17.545], [5.655, 3.548, 24.871], [0.447, 8.797, 22.91], [2.846, 3.548, 24.923], [1.697, 5.298, 24.495], [8.096, 0.048, 24.919], [6.95, 8.798, 24.496], [7.523, 2.106, 20.14], [1.698, 1.796, 24.495], [4.441, 0.009, 21.267], [0.446, 5.299, 22.909], [9.805, 0.2, 21.198], [5.566, 8.667, 20.75], [7.328, 4.978, 19.88], [3.168, 1.8, 23.107], [8.42, 8.798, 23.106], [8.417, 5.3, 23.105], [3.143, 7.076, 18.641], [1.905, 3.81, 20.906], [10.334, 10.384, 16.628], [4.715, 7.496, 17.008], [8.096, 3.55, 24.923], [5.696, 1.79, 22.913], [5.648, 5.466, 20.839], [0.445, 1.79, 22.911], [5.706, 1.573, 20.772], [9.253, 8.802, 19.518], [6.948, 1.797, 24.497], [8.726, 3.603, 19.524], [8.512, 0.24, 19.566], [0.762, 5.45, 20.746], [0.811, 1.852, 20.831], [1.709, 9.587, 16.625], [4.283, 3.55, 23.399], [0.525, 8.893, 20.652], [2.846, 7.048, 24.921], [5.696, 8.796, 22.913], [4.348, 5.392, 19.28], [9.534, 0.05, 23.394], [6.948, 5.298, 24.497], [3.168, 8.799, 23.106], [0.405, 3.55, 24.865], [4.283, 7.05, 23.396], [5.656, 0.05, 24.869], [0.404, 0.049, 24.867], [6.456, 7.679, 19.062], [9.638, 1.795, 16.833], [8.464, 6.708, 17.754], [9.534, 7.049, 23.394], [2.956, 10.519, 19.543], [6.224, 5.2, 17.049], [8.697, 9.344, 16.22], [9.858, 5.333, 19.374], [5.116, 8.953, 15.783], [5.459, 10.372, 16.728], [2.025, 4.998, 18.572], [9.856, 7.973, 15.799], [8.18, 0.271, 17.578], [0.88, 2.691, 16.642], [6.367, 3.874, 14.286], [7.181, 4.019, 16.168], [3.959, 8.813, 19.393], [3.334, 9.268, 15.225], [2.949, 0.21, 13.983], [7.621, 2.651, 13.693], [1.679, 5.1, 10.293], [3.425, 3.135, 17.693], [7.038, 8.301, 16.195], [4.528, 1.428, 17.191], [5.769, 9.262, 14.028], [0.708, 5.347, 16.288], [7.006, 7.114, 21.292], [8.426, 5.256, 15.454], [6.491, 6.993, 17.374], [3.272, 4.048, 15.206], [8.619, 2.45, 15.176], [3.885, 5.942, 11.506], [9.883, 7.045, 21.3], [9.635, 6.237, 16.336], [1.999, 4.073, 16.648], [6.513, 1.259, 13.805], [3.207, 3.769, 19.398], [2.482, 1.863, 19.707], [5.684, 2.675, 16.323], [4.575, 2.92, 14.693]]}, "run_times": ["melt and quench of 2 cells with the learned potential PET-MAD, 64 runs (180 atoms): 2,387 to 5,662 s each on 4 vCPUs (AMD EPYC, Intel Xeon).", "r²SCAN relaxation, 128 runs (180 atoms): 97 to 650 s each on 16 vCPUs (AMD EPYC, Intel Xeon).", "HSE06 single point, 4 runs (180 atoms): 464 to 600 s each on 16 vCPUs (AMD EPYC)."]}